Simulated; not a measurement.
{"formula": "Ba3SrZn8", "space_group": "P3m1", "property": "plasma frequency and Fermi velocity", "method": {"name": "r²SCAN", "program": "The DFT code and BoltzTraP2 26.3.1", "known_error": "In our tests on 28 metals, its plasma frequencies missed the measured ones by 13% in the median and were mostly too high, most of all in the magnets Fe and FeSn, at 1.7 and 2.6 times the measured."}, "notes": ["BoltzTraP2 interpolated the bands from 643 irreducible k-points. The sums over the Fermi surface are at 300 K, without spin–orbit coupling. The plasma frequency is Drude's, unscreened. All electrons are taken to have one mean free path λ, which isn't calculated. Correlations that make electrons heavier are left out."], "values": {"plasma_frequency_eV": 3.2, "rms_fermi_velocity_1e5_m_per_s": 4.37, "resistivity_times_mean_free_path_1e-16_ohm_m2": 22.7, "lowest_plasma_frequency_eV": 3.0, "highest_plasma_frequency_eV": 3.3, "resistivity_times_mean_free_path_along_best_axis_1e-16_ohm_m2": 21.7, "resistivity_times_mean_free_path_along_worst_axis_1e-16_ohm_m2": 24.8}, "structure": {"cell": {"a": 6.153, "c": 8.914}, "sites": [["Ba", "1a", 0, 0, 0], ["Ba", "1a", 0, 0, 0.4056], ["Ba", "1b", "1/3", "2/3", 0.4966], ["Sr", "1b", "1/3", "2/3", 0.9067], ["Zn", "1c", "2/3", "1/3", 0.4489], ["Zn", "1c", "2/3", "1/3", 0.9497], ["Zn", "3d", 0.5242, 0.4758, 0.1981], ["Zn", "3d", 0.8089, 0.1911, 0.7024]], "relaxed_in": "r²SCAN", "starting_structure": "a calculated one from the Alexandria database"}, "ground_state": {"method": "r²SCAN", "program": "dft", "energy_above_hull_meV_per_atom": 52, "magnetic_order": "none"}, "notes_on_the_results": {"notes": ["The plasma frequency is 3.30 eV in the ab plane and 3.00 along c, with a root mean square of 3.20. On their own k-mesh, these sums have 0.50 states per eV and atom at the Fermi level.", "The resistivity times λ is 21.7 × 10⁻¹⁶ Ω m² in the ab plane and 24.8 along c, with a harmonic mean of 22.7."]}, "run_times": {"this_property": ["r²SCAN single point with band energies, 7 runs (12 atoms, 240 k-points): from 10 s (bands at 38 k-points) to 60 s (bands at 643 k-points) on 16 vCPUs, summing to 5.0 min.", "BoltzTraP2, band interpolation and Boltzmann transport, 4 runs (12 atoms, 9 bands): from 3 s (101 irreducible k-points) to 6 s (643 irreducible k-points) on 4 vCPUs (AMD EPYC), summing to 17 s.", "Together these used 81 vCPU-minutes."]}}